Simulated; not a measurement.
{"formula": "Ti2FePt9", "space_group": "P4/mmm", "property": "orbital make-up of the electronic states", "method": {"name": "r²SCAN, with Löwdin's projections of the states", "program": "our DFT code", "known_error": "In our tests on 61 crystals, our DFT code and VASP agreed within 0.05 eV on a centre and 1 point on a share nine times in ten, but another choice of orbitals often changes a share by 10 to 60% of itself, and typically moves a centre by 0.1 eV, or by 0.3 for an early metal's d and 0.7 for a metal's p."}, "notes": ["Our DFT code projects the states on free atoms' orbitals, made orthogonal by Löwdin's method, and our own script averages over energy, so counts and shares are approximate.", "A shell's centre is the mean energy of the middle 80% of its filled states, over all its element's atoms, and its marks are the means around their 10% and 90% points. Its count includes its share of the bonds, so a formally empty shell has one too.", "Energies are from the Fermi level, and states are counted down to −12 eV, or −17 for Ti 3d. A shell may have gaps between its marks, so its centre is a mean and needn't be a level. Weight in a distant band can pull a mark far out, and the centre too.", "Densities of states are of both spins, and are converged to about 5%, except beside narrow peaks and in dips. Those at the Fermi level are averaged over about 0.1 eV, so beside a steep edge they take in its tail.", "The rest of the states lies in shells that aren't named, such as most elements' outer s, or in no orbital, as between the atoms. Most metals' empty p shells aren't projected on, so their neighbours' counts and shares take in part of that weight.", "These states are calculated without spin–orbit coupling, which would split Pt 5d.", "The remaining notes are on the crystal's structure and ground state.", "r²SCAN can give a metal moments that are too large, or that the real one lacks, and can choose the wrong order."], "values": {"filled_shells": {"Ti 3d": {"electrons_per_atom": 2.7, "centre_eV": -3.25, "lower_mark_eV": -6.3, "upper_mark_eV": -0.9}, "Fe 3d": {"electrons_per_atom": 6.3, "centre_eV": -4.42, "lower_mark_eV": -6.3, "upper_mark_eV": -1.6}, "Pt 5d": {"electrons_per_atom": 9.0, "centre_eV": -3.87, "lower_mark_eV": -6.3, "upper_mark_eV": -1.3}}, "states_at_the_fermi_level_per_eV_per_atom": 0.39, "mean_states_per_eV_per_atom_in_ranges_from_the_fermi_level": {"−1.5 to 0 eV": 0.69, "−0.3 to 0 eV": 0.54, "0 to 0.3 eV": 0.45, "0 to 1.5 eV": 1.08}, "shares_at_the_fermi_level_percent": {"Pt 5d": 78, "Fe 3d": 9, "Ti 3d": 7, "the rest": 5}, "states_at_the_fermi_level_per_eV_per_atom_of_its_element": {"Ti 3d": 0.17, "Fe 3d": 0.44, "Pt 5d": 0.41}}, "structure": {"cell": {"a": 3.907, "c": 11.732}, "sites": [["Ti", "2g", 0, 0, 0.3291], ["Fe", "1a", 0, 0, 0], ["Pt", "1c", 0.5, 0.5, 0], ["Pt", "2e", 0, 0.5, 0.5], ["Pt", "2h", 0.5, 0.5, 0.3338], ["Pt", "4i", 0, 0.5, 0.1678]], "relaxed_in": "r²SCAN", "starting_structure": "a calculated one from the Alexandria database"}, "ground_state": {"method": "r²SCAN", "program": "our DFT code", "energy_above_hull_meV_per_atom": 0, "magnetic_order": "antiferromagnetic"}, "notes_on_the_results": {"notes": ["Within 1.5 eV of the Fermi level the density of states, per eV and atom and averaged over about 0.1 eV, is highest (1.61) at +0.95 eV. Within 1.5 eV of the Fermi level it is lowest (0.36) at +0.10 eV."]}, "run_times": {"this_property": ["Our DFT code, r²SCAN single point with density of states (24 atoms, 225 k-points, 1,377-point k-mesh for the density of states, spin-polarised): 9.6 min on 16 vCPUs (AMD EPYC)."]}}